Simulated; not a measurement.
{"film": "amorphous Ga–Zn oxide (Ga:Zn = 1:2)", "defect": "one H in an oxygen vacancy", "method": "Plane-wave PAW DFT in VASP 6.6.1, with the potentials In_d, Ga_d_GW, Zn, O and H, at 450 eV, in a periodic amorphous cell of about 72 metal atoms, made self-consistent at the one k-point (¼, ¼, ¼). Each run begins with a rough one in PBEsol, which in a charged cell gives a BRMIX warning, as it starts from neutral atoms. Every run is a single point at a structure that r²SCAN relaxed in our DFT code, in a cell that a learned potential had quenched. A defect's structure is a minimum from a search about one site. It needn't be the lowest there, nor its charge the stable one. The cell has one defect for about 100 O, and a uniform background cancels any charge. Its O are matched to the perfect film's by the least movement, which also names any vacant site, and a distance from the defect is from the nearest of that site and its H. r²SCAN and LAK are meta-GGAs, and HSE06 is a screened hybrid. A quadrupole coupling, as NMR sees it, is C_Q = eQV_zz/h, where V_zz is the largest principal value in size of the electric field gradient at the nucleus, with the atoms at rest and no spin. η is that tensor's asymmetry, from 0 to 1, and near 1 the sign of C_Q means little. Q is 2.85783 for ²H, −25.58 for ¹⁷O, 772 for ¹¹⁵In, 107 for ⁷¹Ga and 122 for ⁶⁷Zn, in mb (Pyykkö, Mol. Phys. 116, 1328, 2018), the last good to 8%. The cores are frozen, so their polarisation is left out. The atoms described are any H, any hydroxyl's O, the nearest metal to any H on metal and, where electrons are trapped, the nearby metal or pair of metals whose spheres gain most s electrons in r²SCAN. Beside an H, those must also match the metals that hold the electrons in our DFT code. If that leaves no O or no metal, the most changed one is added, which is that within 4 Å whose 1s level the defect moves most, up or down. In, Ga and Zn count as bonded to O within 2.65, 2.35 and 2.5 Å, and to H within 2.45, 2.2 and 2.25, and H to O within 1.3.", "film's_making": "The film is modelled by 7 cubic, periodic and stoichiometric cells of 156 atoms, with no surface and no hydrogen of their own. A learned potential cooled each from a melt, at 30 K/ps from 1,900 to 700 K, at no pressure. Most compositions were cooled more slowly, but those like this one then tend to crystallise. 1 more of this film's cells was dropped for beginning to crystallise. r²SCAN relaxed the cells to zero pressure, though a cube keeps a shear stress of about 1 GPa, and aged them: it put a vacancy (neutral, and +2) or a proton at each O, or a hydride beside each metal atom, relaxed, undid that and relaxed again, and kept any form that was over 0.04 eV lower with no O–O or metal–metal bond. A wider search can still find lower ones. A sputtered or ALD film isn't made so, and its structure may differ.", "known_errors": "Against PySCF's r²SCAN with all electrons in 11 small molecules, the gradients at In, Ga and Zn were on average 10 to 12% too small with the usual potentials, and 2 to 4% with semicore ones, which free the next s and p shells. With either they were about 4% too small at O, and 3% too large at H. In four cells of amorphous InGaZnO₄, semicore potentials raised In's by 10%, Ga's by 9% and Zn's by 4%. No value here is corrected for that. In five defects' cells with the usual potentials, a cutoff of 600 eV or four k-points moved an element's in r²SCAN by under 1% on average. No larger cell was tried, and no second code has repeated a film.", "lab_check": "Against seven measured couplings of Zn, Ga and O in crystalline oxides and hydroxides, r²SCAN's median miss was 20%, which misses our bar of 15%, LAK's 20% and HSE06's 18%. r²SCAN's were 20 to 26% too small at three Ga, 43% at the one Zn, and up to 17% too large at three O. With semicore potentials, which we tried afterwards, its median miss was 18%. We found none at In or H, or in a film.", "series": "Quadrupole couplings: single H atoms in oxygen vacancies in amorphous Ga–Zn oxide (Ga:Zn = 1:2)", "cell": {"name": "cell 2, site 134", "atoms_with_no_defect": "Ga24 Zn48 O84", "side_Å": 12.45, "film's_density_g/cm³": 5.14}, "charge": "+1", "hydrogen_is": "H on metal", "metals_about_the_vacant_site_in_the_perfect_film": "Zn4", "atoms_within_4_Å_of_the_defect_or_described_below,_by_their_numbers_in_this_cell,_xyz_in_Å": "the vacant site: 0.32 0.30 0.26; H 155: 0.00 0.00 0.00; Zn 63: 0.60 -1.42 -0.74; Zn 46: -0.63 1.52 -0.59; Zn 64: 1.54 -0.54 2.29; O 137: 2.96 -0.50 1.04; O 103: -0.01 3.18 0.26; O 74: -0.33 -1.57 -2.46; O 82: 2.42 1.66 -1.32; Zn 24: 1.44 2.73 1.56; Ga 1: 3.16 0.13 -0.70; O 114: 1.34 1.30 2.97; O 105: -0.35 1.72 -2.53; O 127: -2.59 1.60 -0.45; Zn 61: -3.19 -0.20 -0.02; Zn 48: -1.17 0.03 -3.05; O 78: 2.49 -1.31 -1.68; O 136: 0.27 -1.97 2.64; O 134: 1.24 -3.11 -0.08; O 111: -1.44 2.06 2.54; Zn 66: -1.53 -2.48 1.99; O 90: -2.89 -0.76 -1.97; O 109: -2.91 -1.07 1.83; O 138: -1.76 -3.19 0.07; Zn 35: 1.57 1.73 -3.07; Ga 7: -0.24 1.63 3.91; Ga 5: -1.02 3.69 1.80; Zn 62: -1.99 -2.59 -2.28; O 144: 3.25 2.89 1.10", "about_this_form": ["The perfect film here is a lower form of the cell, to which the search for this defect led."], "nuclei": [{"nucleus": "²H of atom 155", "is": "an H on metal", "neighbours_(and_how_many_O_each_metal_has)": "Zn at 1.71 Å (3 O), Zn at 1.75 Å (3 O); nearest O at 2.94 and 3.08 Å", "C_Q_MHz": {"r²SCAN": 0.058, "LAK": 0.06, "HSE06": 0.061}, "η": {"r²SCAN": 0.25, "LAK": 0.25, "HSE06": 0.25}}, {"nucleus": "¹⁷O of atom 114", "is": "the most changed O within 4 Å", "neighbours_(and_how_many_O_each_metal_has)": "Ga at 1.87 Å (4 O), Zn at 1.97 Å (4 O), Zn at 2.02 Å (4 O), Zn at 2.05 Å (4 O)", "from_the_defect_Å": 3.07, "in_the_perfect_film": "Ga at 1.84 Å (4 O), Zn at 1.95 Å (4 O), Zn at 2.00 Å (4 O)", "moved_from_there_Å": 0.32, "in_the_perfect_film_in_r²SCAN": {"C_Q_MHz": 2.41, "η": 0.9}, "C_Q_MHz": {"r²SCAN": 1.99, "LAK": 1.88, "HSE06": 2.06}, "η": {"r²SCAN": 0.24, "LAK": 0.29, "HSE06": 0.25}}, {"nucleus": "⁶⁷Zn of atom 63", "is": "the nearest metal to an H on metal", "neighbours": "O at 1.93, 1.96 and 2.11 Å; H at 1.71 Å; nearest metal Zn at 2.84 Å", "from_the_defect_Å": 1.71, "in_the_perfect_film": "O at 1.94, 1.96, 1.96 and 2.15 Å; nearest metal Zn at 2.82 Å", "moved_from_there_Å": 0.13, "in_the_perfect_film_in_r²SCAN": {"C_Q_MHz": 26.1, "η": 0.38}, "C_Q_MHz": {"r²SCAN": 19.9, "LAK": 20.5, "HSE06": 20.5}, "η": {"r²SCAN": 0.9, "LAK": 0.88, "HSE06": 0.9}}], "other_atoms_within_4_Å": {"columns": "the atom (and its neighbours), its distance from the defect in Å, C_Q in MHz in the perfect film in r²SCAN, the same here in r²SCAN, LAK and HSE06, and η here in r²SCAN", "rows": ["Zn 46 (3 O and 1 H, was 4 O) 1.75 -15.6 5.8 5.6 5.5 0.41", "Zn 64 (4 O) 2.52 16.2 32.4 33.0 32.7 0.40", "O 137 (GaZn2) 2.86 5.09 5.30 4.98 5.47 0.29", "O 103 (GaZn3) 2.89 3.11 1.93 1.89 1.99 0.34", "O 74 (Zn4) 2.94 2.21 2.28 2.20 2.33 0.15", "O 82 (GaZn2, was GaZn3) 2.96 -3.12 4.02 3.69 4.19 0.83", "Zn 24 (4 O) 2.98 -28.5 22.5 23.0 23.0 0.85", "Ga 1 (4 O) 3.00 9.4 -14.4 -14.4 -15.2 0.85", "O 105 (Zn4) 3.08 -2.21 -2.25 -2.18 -2.30 0.14", "O 127 (GaZn2) 3.08 4.67 4.92 4.66 5.05 0.83", "Zn 61 (4 O) 3.20 23.3 25.1 25.6 25.5 0.80", "Zn 48 (4 O) 3.27 31.1 28.0 28.5 28.5 0.51", "O 78 (GaZn3) 3.27 3.18 2.98 2.82 3.04 0.79", "O 136 (Zn4) 3.29 1.92 -1.87 -1.73 -1.90 0.89", "O 134 (Zn4) 3.35 -1.98 1.90 1.83 1.98 0.90", "O 111 (Ga2Zn) 3.38 4.95 4.95 4.59 5.17 0.78", "Zn 66 (4 O) 3.53 15.8 13.9 14.1 14.1 0.77", "O 90 (GaZn3) 3.58 -3.08 -3.02 -2.91 -3.14 0.70", "O 109 (GaZn3) 3.60 -2.10 -1.90 -1.93 -1.96 0.78", "O 138 (GaZn3) 3.65 -3.95 -3.86 -3.72 -3.99 0.00", "Zn 35 (4 O) 3.83 -4.0 -6.1 -6.1 -6.4 0.34", "Ga 7 (4 O) 3.93 13.2 -13.5 -13.6 -14.2 0.73", "Ga 5 (4 O) 3.96 16.9 25.6 25.6 26.5 0.73", "Zn 62 (5 O) 3.98 24.4 27.9 28.6 28.2 0.42", "O 144 (GaZn2) 4.00 5.22 5.05 4.69 5.24 0.58"]}, "run_times": ["r²SCAN ground state, with core levels and field gradients, in VASP, 2 runs (156 atoms): 497 to 676 s each on 16 vCPUs (AMD EPYC).", "LAK ground state, with core levels and field gradients, in VASP (156 atoms): 519 s on 16 vCPUs (AMD EPYC).", "HSE06 ground state, with core levels and field gradients, in VASP (156 atoms): 2,788 s on 16 vCPUs (Intel Xeon)."]}